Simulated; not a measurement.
{"formula": "NiVTe2", "space_group": "Cmce", "property": "altermagnetism and spin splitting", "method": {"name": "r²SCAN+rVV10", "program": "dft", "known_error": "Its classing of a given order agreed with a second analysis for all 137 antiferromagnets in our tests, so it is as sure as the calculated order and structure."}, "notes": ["The values leave out spin–orbit coupling.", "The remaining notes are on the crystal's structure and ground state.", "r²SCAN+rVV10 can give a metal moments that are too large, or that the real one lacks, and can choose the wrong order."], "values": {"is_altermagnet": false, "largest_spin_moment_within_a_sphere_μB": 1.71, "best_other_order_less_best_altermagnet_meV_per_magnetic_atom": -83}, "structure": {"cell": {"a": 7.847, "b": 14.568, "c": 6.131}, "sites": [["Ni", "8f", 0, 0.0602, 0.1503], ["V", "8d", 0.2868, 0, 0], ["Te", "8e", 0.25, 0.157, 0.25], ["Te", "8f", 0, 0.1057, 0.7517]], "relaxed_in": "r²SCAN+rVV10", "starting_structure": "a calculated one from the Alexandria database"}, "ground_state": {"method": "r²SCAN+rVV10", "program": "dft", "energy_above_hull_meV_per_atom": 13, "magnetic_order": "antiferromagnetic"}, "notes_on_the_results": {"notes": ["In the calculated order, spins are opposed in all of the V–V pairs at 3.12 Å and in all at 3.35 Å. The real crystal's pattern can be another.", "It isn't an altermagnet, since a translation takes one spin's atoms to the other's, which makes the two spins' bands the same at every k-point. Of the orders that were searched, the best altermagnet lies 83 meV per V higher. That compares the best order of each sort on the structure and k-points of the search's rougher runs, and so leaves out what each gains by relaxing.", "The remaining notes are on the crystal's structure and ground state.", "The crystal's relaxation began in space group P2_1/c with 16 atoms in the primitive cell, and ended within 0.03 Å of the higher symmetry of space group Cmce."]}}